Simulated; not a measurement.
{"material": "amorphous Si₆₄N₃₁H₅ at 2.608 g/cm³", "nominal_atomic_percent": {"H": 5.0, "N": 31.0, "Si": 64.0}, "how_its_cells_were_made": "Learned potentials (NEPs) cooled 6 melts of about 106 atoms (starting temperature 3300 to 3700 K) at 7.2 to 32 K/ps, at the stated density. Of several coolings of each, the amorphous one of lowest energy was annealed by the learned potential PET-MAD. The amorphous ones were 6 from NEP89. VASP, in r²SCAN+rVV10 without spin, then relaxed each glass's atoms at 0 K. Springs hindered gas molecules from forming while it was hot. The density is an input. So fast a quench leaves far more dangling bonds than a real film has, and the composition may really crystallise or unmix.", "cell": "Number 3 of 6. One cell's values scatter about the glass's.", "atoms_in_the_cell": {"H": 6, "N": 32, "Si": 66}, "structure": {"method": "A learned potential's quench, last relaxed in r²SCAN+rVV10 by our DFT code.", "cubic_cell_side_angstrom": 11.369, "positions_angstrom": {"H": [[6.56, 7.32, 3.95], [9.59, 5.18, 10.17], [4.33, 2.69, 2.56], [0.53, 9.03, 6.63], [9.61, 5.55, 4.33], [3.48, 3.5, 9.48]], "N": [[6.58, 6.2, 6.3], [5.19, 6.15, 10.54], [4.97, 4.63, 8.22], [6.71, 5.99, 1.45], [3.35, 1.02, 9.2], [7.02, 3.37, 6.3], [1.97, 2.15, 5.91], [4.08, 0.39, 6.63], [3.68, 0.82, 4.05], [2.42, 4.27, 3.7], [1.25, 0.37, 7.68], [4.35, 6.05, 4.67], [6.26, 1.93, 3.56], [1.44, 10.83, 5.05], [6.75, 7.47, 8.63], [7.35, 4.77, 8.8], [2.66, 4.84, 6.57], [4.19, 5.1, 1.68], [0.79, 8.53, 1.27], [4.5, 3.2, 5.32], [5.3, 8.99, 10.23], [0.22, 8.47, 4.09], [2.11, 10.88, 2.05], [5.36, 8.96, 6.62], [3.06, 9.7, 8.1], [3.96, 7.15, 8.13], [6.25, 11.19, 5.07], [2.21, 6.87, 3.11], [0.2, 4.18, 5.35], [6.62, 4.64, 3.94], [2.79, 8.3, 5.55], [2.72, 9.64, 10.92]], "Si": [[5.77, 2.71, 11.13], [10.12, 8.35, 9.81], [0.81, 0.77, 6.07], [3.46, 7.45, 4.17], [3.42, 5.45, 8.04], [5.85, 4.68, 9.75], [3.48, 4.59, 5.05], [6.79, 2.36, 1.93], [9.69, 1.07, 6.0], [3.6, 1.7, 5.55], [4.28, 8.35, 2.16], [5.38, 10.35, 1.84], [5.54, 10.73, 6.57], [8.94, 8.57, 1.87], [0.72, 3.88, 3.73], [6.45, 4.75, 7.31], [1.25, 9.13, 5.35], [4.94, 0.85, 9.92], [9.63, 0.16, 3.41], [8.86, 0.73, 8.22], [9.78, 9.97, 8.15], [9.07, 4.92, 8.78], [7.96, 7.67, 9.91], [1.93, 9.24, 9.38], [5.34, 0.45, 3.69], [2.09, 2.74, 0.55], [7.97, 10.9, 4.99], [6.67, 0.05, 8.56], [2.62, 5.37, 2.34], [9.28, 4.54, 1.24], [2.32, 9.35, 1.23], [4.38, 10.22, 11.01], [9.65, 2.35, 0.08], [2.11, 0.23, 3.63], [6.13, 3.19, 4.76], [6.75, 7.85, 6.94], [2.49, 2.43, 9.69], [9.8, 2.65, 9.14], [10.06, 6.64, 7.33], [7.51, 10.24, 1.01], [1.13, 0.81, 1.31], [1.25, 4.9, 0.54], [1.51, 5.35, 9.59], [7.21, 4.57, 2.32], [8.16, 6.59, 0.67], [8.49, 0.89, 1.46], [9.94, 9.15, 4.01], [11.02, 0.21, 11.07], [10.71, 9.27, 0.53], [6.95, 9.69, 10.18], [6.08, 6.1, 4.66], [0.36, 10.88, 8.9], [0.62, 3.34, 8.7], [5.18, 7.48, 9.39], [8.84, 8.89, 6.21], [3.73, 8.49, 7.05], [10.11, 5.04, 5.66], [0.53, 7.28, 8.83], [1.35, 3.67, 6.55], [4.16, 3.38, 1.28], [5.1, 6.35, 0.93], [2.94, 0.04, 7.87], [0.66, 7.52, 2.7], [0.21, 1.64, 3.23], [11.09, 5.41, 2.22], [8.76, 3.21, 6.29]]}}, "density": {"method": "It's an input.", "g_per_cm3": 2.61}, "pressure": {"method": "The static pressure at that density, in r²SCAN+rVV10 by our DFT code.", "known_error": "It was within 1.5 GPa of VASP's in 19 films. It depends on the quench, and isn't a prediction of a deposited film's stress.", "gpa": 0.5}, "thermal_conductivity": {"method": "Calculated by the harmonic theory of Allen and Feldman, in r²SCAN+rVV10 without spin, by our plane-wave PAW DFT code. That relaxed the cell's atoms again at its volume, to 0.003 eV/Å, and found its force constants by perturbation theory, at 500 eV and the k-point (¼, ¼, ¼). They were interpolated to 4×4×4 wavevectors. The long-ranged forces of the Born charges are left out in this cell, and the levels there are smeared by 0.05 eV. A mode's diffusivity sums its couplings to the others by the heat flux, and we gave that sum's delta function a Gaussian's standard deviation of 1.4 meV, which is four spacings of the lower half of the modes. The modes have Bose–Einstein statistics, and the structure is frozen at every temperature. Anharmonicity, the long free paths of sound waves, any electrons' heat and a film's interfaces are left out.", "known_error": "It failed its check, and can read far too low. For 17 films of silicon nitride, silicon and carbon at room temperature, it gave a median 0.7 of the measured value, and 0.4 to 1.0 for eight in ten. It told them apart no better than one constant does. Hydrogenated silicon came out at a third of the measured value, and a bulk diamond-like carbon at under a tenth. Three carbon films read 0.8 to 1.5 at room temperature, and 0.4 to 0.9 at 100 K.", "cautions": ["Some of these results are doubtful; see the notes after them."], "at_300_k_w_per_m_k": 0.884, "along_x_y_and_z_at_300_k_w_per_m_k": [0.784, 0.906, 0.961], "by_temperature_w_per_m_k": {"100 K": 0.434, "150 K": 0.626, "200 K": 0.75, "250 K": 0.83, "300 K": 0.884, "400 K": 0.947, "500 K": 0.982, "600 K": 1.0}, "notes_on_the_results": {"cautions": ["In this cell, halving or doubling the Gaussian changes the value at 100 K by 13%.", "Its response to a field was very uneven, or off by over 10% by the program's estimate, so it was run again without the field."]}}, "run_times": ["r²SCAN+rVV10 relaxation, perturbation theory with a field and Allen–Feldman sums in our DFT code (104 atoms): 765 s on 16 vCPUs (AMD EPYC).", "r²SCAN+rVV10 relaxation, perturbation theory and Allen–Feldman sums in our DFT code (104 atoms): 524 s on 16 vCPUs (AMD EPYC)."]}